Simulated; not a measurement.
{"formula": "TiIrAs", "space_group": "F-43m", "property": "Seebeck coefficient against doping and temperature", "of": {"carriers": "electrons"}, "method": {"name": "Boltzmann equation at a constant relaxation time, on HSE06's bands with spin–orbit coupling, as our own script fitted them to its levels and r²SCAN's", "program": "The DFT code and BoltzTraP2 26.3.1", "known_error": "In our tests on 16 doped crystals with gaps under 1 eV in r²SCAN, it missed 66 measured coefficients by 20 μV/K in the median, and nine in ten by under 70."}, "notes": ["BoltzTraP2 interpolated the bands from 104 k-points that symmetry leaves distinct, and misses further points near the edges by about 1 meV.", "Each mass is that of one parabolic band with as many electrons and the same conductivity or Seebeck coefficient.", "While one sign of carrier conducts, the coefficient depends on how the relaxation time changes with energy, and not on its length. The second set of values has scattering in proportion to the density of states, which in doped crystals missed measurements by more, nearly always falling short, and sometimes had the wrong sign.", "Doping only moves the Fermi level in the static crystal's bands, which is crude at 10²¹ per cm³. Phonon drag and polarons are left out, and whether the crystal can be so doped or so heated isn't calculated.", "The remaining notes are on the crystal's structure and ground state.", "The gap in r²SCAN is typically 20 to 30% too narrow, by our tests.", "With spin–orbit coupling a gap in r²SCAN is usually too narrow, so it needn't be nearer the real one than the gap without."], "structure": {"cell": {"a": 5.901}, "sites": [["Ti", "4a", 0, 0, 0], ["Ir", "4c", 0.25, 0.25, 0.25], ["As", "4b", 0.5, 0.5, 0.5]], "relaxed_in": "r²SCAN", "starting_structure": "a calculated one from the Open Quantum Materials Database"}, "values": {"net_doping_per_cm3": [1e+18, 1e+19, 1e+20, 1e+21], "seebeck_coefficient_microvolt_per_K": {"300 K": [-344, -164, -95, -79], "600 K": [-513, -328, -214, -144], "900 K": [-681, -487, -318, -190]}, "seebeck_coefficient_with_scattering_by_density_of_states_microvolt_per_K": {"300 K": [-284, -109, 11, -6], "600 K": [-389, -198, -42, 24], "900 K": [-488, -293, -114, 5]}, "conductivity_over_relaxation_time_1e18_per_ohm_m_s": {"300 K": [0.083, 0.79, 5.8, 40], "600 K": [0.064, 0.61, 5.0, 36], "900 K": [0.043, 0.42, 3.9, 30]}, "undoped_seebeck_coefficient_microvolt_per_K": {"900 K": -182}, "undoped_seebeck_coefficient_with_scattering_by_density_of_states_microvolt_per_K": {"900 K": -636}, "undoped_conductivity_over_relaxation_time_1e18_per_ohm_m_s": {"900 K": 0.001}, "undoped_carriers_of_each_sign_per_cm3": {"900 K": 1.4e+16}, "fermi_level_above_the_conduction_band_bottom_eV": {"300 K": [-0.04, 0.04, 0.18, 0.33], "600 K": [-0.15, -0.03, 0.12, 0.3], "900 K": [-0.33, -0.15, 0.04, 0.25]}, "conductivity_mass_in_electron_masses": {"300 K": [0.34, 0.36, 0.48, 0.7], "600 K": [0.44, 0.46, 0.56, 0.79], "900 K": [0.66, 0.67, 0.73, 0.93]}, "seebeck_mass_in_electron_masses": {"300 K": [0.31, 0.32, 0.73, 2.7], "600 K": [0.58, 0.64, 1.2, 2.9], "900 K": [1.4, 1.5, 1.8, 2.9]}, "highest_power_factor_over_relaxation_time_1e10_W_per_m_K2_s": {"300 K": 25, "600 K": 74, "900 K": 110}, "doping_at_that_power_factor_per_cm3": {"300 K": 1e+21, "600 K": 1e+21, "900 K": 1e+21}, "seebeck_coefficient_at_that_power_factor_microvolt_per_K": {"300 K": -79, "600 K": -144, "900 K": -190}, "with_a_coefficient_of_at_least_100_microvolt_per_K": {"highest_power_factor_over_relaxation_time_1e10_W_per_m_K2_s": {"300 K": 21}, "doping_at_that_power_factor_per_cm3": {"300 K": 5e+20}, "seebeck_coefficient_at_that_power_factor_microvolt_per_K": {"300 K": -101}}, "gap_of_these_bands_eV": 1.42}, "ground_state": {"method": "r²SCAN", "program": "dft", "energy_above_hull_meV_per_atom": 0, "magnetic_order": "none"}, "notes_on_the_results": {"notes": ["The bands are r²SCAN's, corrected by a fit to HSE06's own levels at 78 k-points. Near the edges the fit misses a point that is left out of it by about 8 meV, on average.", "The bands have a gap of 1.42 eV, against a gap of 0.98 eV in r²SCAN with spin–orbit coupling.", "Within 0.3 eV of their bottom, the conduction bands have minima at Γ (one valley), at a point near k = (0.62, 0.62, 0) (12 valleys, in one spin–orbit branch, 0.23 eV higher) and at X (3 valleys, 0.28 eV higher). Here k is in the reciprocal axes of the conventional cell. Valleys with a barrier of under 15 meV between them count as one. Where the coupling parts the spins, a valley that is named for a point may lie beside it.", "The undoped values hang on the gap, and the coefficient above all on the assumption that electrons and holes have the same relaxation time. At 900 K they hold only for a perfect crystal, since a real one's defects can outnumber so few carriers. At 300 and 600 K the gap is too wide for the sums to give them.", "The highest power factor is sought among the dopings of 10¹⁷ to 10²¹ per cm³ that give the coefficient the carriers' own sign, and leave the Fermi level within 0.5 eV of the gap. At 300, 600 and 900 K it is still rising at one of those limits. At 300 K its coefficient is under 100 μV/K in size, so the carriers' own conduction of heat would leave a poor thermoelectric."]}, "run_times": {"this_property": ["r²SCAN+SOC single point with band energies, 6 runs (3 atoms, 6×6×6 k-mesh): from 6 s (bands at 17 k-points) to 15 s (bands at 114 k-points) on 4 vCPUs (AMD EPYC), summing to 50 s.", "Gaussian-process model of a hybrid's correction to the bands, 4 runs: 1 to 2 s each on 4 vCPUs (Intel Xeon), summing to 5 s.", "HSE06+SOC single point with band energies, 3 runs (3 atoms, 5×5×5 k-mesh, light settings): from 24 s to 29 s (both of those: bands at 20 k-points) on 16 vCPUs (AMD EPYC), summing to 80 s.", "BoltzTraP2, band interpolation and Boltzmann transport (3 atoms, 10 bands, 104 irreducible k-points): 12 s on 4 vCPUs (Intel Xeon).", "BoltzTraP2, band interpolation and search for valleys (3 atoms, 10 bands, 104 irreducible k-points): 5 s on 4 vCPUs (Intel Xeon).", "Together these used 26 vCPU-minutes."]}}